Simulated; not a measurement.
{"formula": "CaBe13", "space_group": "Fm-3c", "property": "surface energy and work function", "of": {"face": "(1 1 1)", "terminations": ["half a plane of Be, with Ca at 0.23 Å beneath it as cut", "half a plane of Be, with 3 Be at 0.87 Å and Be at 1.25 Å beneath it as cut"]}, "method": {"name": "r²SCAN on a slab", "program": "dft", "known_error": "In our r²SCAN tests, work functions were 0.2 eV too low on average and up to 0.7 (37 faces of 16 crystals), and five elements' mean surface energies within 21% of measurement; compounds' are untested."}, "notes": ["The surface stress is rough: in our test on one face of a metal, it went from 0.8 to 1.9 N/m with the mesh and the thickness.", "The cut leaves half of one plane on each side, and a face that ends in a whole plane can have very different values.", "The cut breaks 59.4 Be–Be (2.14 to 2.29 Å) and 26.4 Ca–Be (3.02 Å) bonds per nm², for the two new faces together.", "The slab's two sides differ, so its energy and stress are their means, and any pair of numbers is in the order of the terminations.", "The slab is bare and stoichiometric. A learned potential (PET-OMat) chose its cut and starting positions, from which r²SCAN relaxed it, with its middle held. A reconstruction may have been missed, and no other thickness was tried."], "values": {"mean_surface_energy_J_per_m2": 2.41, "work_function_eV": [3.62, 4.52], "mean_tensile_surface_stress_averaged_over_directions_N_per_m": 0.8, "outer_atoms_move_out_from_slab_middle_A": [{"Be": -0.1}, {"Be": -0.32}]}, "structure": {"cell": {"a": 10.247}, "sites": [["Ca", "8a", 0.25, 0.25, 0.25], ["Be", "8b", 0, 0, 0], ["Be", "96i", 0, 0.1119, 0.1766]], "relaxed_in": "r²SCAN", "starting_structure": "a calculated one from the Materials Project", "slab": {"atoms": 112, "thickness_A": 11.8, "surface_cell": {"a": 7.25, "b": 12.55, "gamma": 90.0}}}, "ground_state": {"method": "r²SCAN", "program": "dft", "energy_above_hull_meV_per_atom": 0, "magnetic_order": "none"}, "notes_on_the_results": {"notes": ["Another cut of this face gives 2.43 J/m², as the mean of its two sides.", "Another cut of this face gives 2.42 J/m²."]}, "run_times": {"this_property": ["The learned potential PET-OMat, first guess at the structure, which DFT may not use (28 atoms): 9 s on 4 vCPUs (Intel Xeon).", "The learned potential PET-OMat, screening and relaxations of candidate slabs, 4 runs: from 90 s (at most 112 atoms, 1 face) to 6.0 min (at most 200 atoms, 5 faces) on 16 vCPUs (AMD EPYC), summing to 15 min.", "r²SCAN relaxation in a fixed cell, 7 runs (cell with vacuum): from 15 s (56 atoms, 25 k-points, 4 steps) to 2.0 min (112 atoms, 15 k-points, 5 steps) on 16 vCPUs, summing to 6.8 min.", "r²SCAN single point, 11 runs: from 13 s (28 atoms, 704 k-points) to 4.5 min (112 atoms, 40 k-points, cell with vacuum) on 16 vCPUs, summing to 14 min.", "Together these used 9.7 vCPU-hours.", "These runs were for 7 cuts of its faces together."]}}